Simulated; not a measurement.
{"formula": "Hf2TiO6", "space_group": "P4_2/mnm", "property": "lattice thermal conductivity", "of": {"temperature_K": 600}, "method": {"name": "the phonons' Boltzmann equation with three-phonon, four-phonon and isotope scattering, and wave-like tunnelling between branches, on forces from r²SCAN", "program": "The DFT code, phono3py 4.13 and FourPhonon 1.3, with our own scripts for the force constants", "known_error": "In our test of r²SCAN near 300 K on 7 crystals with such strongly damped phonons, it was typically a factor of 1.4 from the measured value, and mostly too low."}, "notes": ["Hf and Ti are ordered here on sites with like surroundings, over which a real sample may mix them at random. The conductivity is the ordered model's. Scattering by disorder is left out, so the disordered alloy's may be several times lower, above all where it mixes unlike masses.", "The conductivity is a mean over directions, for the perfect lattice as it is at 0 K, whether or not that survives to this temperature.", "The force constants were fitted to the forces in 66 randomly displaced supercells, with Born charges found by perturbation theory with r²SCAN.", "The strongest bonds set the cubic forces' share, which says little of a loosely held atom.", "The carriers' medians are weighted by the heat that each mode carries, and that of the free path needn't be the product of the other two. These medians follow whichever modes still carry the heat, so more scattering can raise them.", "Branches are counted from the lowest at each wavevector.", "The phonons' mesh has 405 wavevectors, and a listed mode's share of the heat is that of all its equivalent wavevectors together. The modes nearest Γ also stand for the longer waves that the mesh misses, so their shares, and those of the lowest frequencies, depend on the mesh. The four-phonon rates are sampled at random, so the lifetime and share of a mode that is scattered mostly that way can be far off.", "Tunnelling between branches is in the conductivity, and is left out of the shares of the heat and of the medians.", "The grains' walls are taken to scatter every phonon. The values by axis within one grain have the bulk crystal's tunnelling.", "Wavevectors q are in the reciprocal axes of the conventional cell.", "The values leave out spin–orbit coupling.", "The remaining notes are on the crystal's structure and ground state.", "In a wide-gap oxide of Ti, V, Nb, Ta, Mo or W, the gap in r²SCAN is typically 0 to 15% below the measured edge of absorption, by our tests."], "caution": "Some of these results are doubtful; see the notes after them.", "structure": {"cell": {"a": 4.756, "c": 9.4}, "sites": [["Hf", "4e", 0, 0, 0.3329], ["Ti", "2a", 0, 0, 0], ["O", "4f", 0.2956, 0.2956, 0], ["O", "8j", 0.3089, 0.3089, 0.3411]], "relaxed_in": "r²SCAN", "starting_structure": "a calculated one from the Alexandria database"}, "values": {"conductivity_W_per_m_K": 3.5, "conductivity_by_axis_W_per_m_K": {"a": 3.4, "b": 3.4, "c": 3.9}, "isotopically_pure_conductivity_W_per_m_K": 3.6, "conductivity_in_100_nm_grains_W_per_m_K": 3.1, "conductivity_by_axis_within_one_100_nm_grain_W_per_m_K": {"a": 2.9, "b": 2.9, "c": 3.3}, "frequency_below_which_heat_is_carried_in_100_nm_grains_cm-1": {"50%": 88, "90%": 301}, "percent_of_heat_by_the_lowest_three_branches_in_100_nm_grains": 42, "lattice_thermal_diffusivity_mm2_per_s": 1.1, "isochoric_heat_capacity_MJ_per_m3_K": 3.25, "heat_carriers": {"median_free_path_nm": 5.6, "median_speed_km_per_s": 3.2, "median_lifetime_ps": 2.1, "percent_of_heat_capacity_that_carries_half_the_heat": 1.6}, "frequency_below_which_heat_is_carried_cm-1": {"50%": 72, "90%": 264}, "percent_of_heat_by_frequency_cm-1": {"0 to 50": 27, "50 to 100": 36, "100 to 150": 15, "150 to 200": 6, "200 to 250": 5, "250 to 300": 3, "300 to 350": 2, "350 to 400": 2, "over 400": 5}, "percent_of_heat_by_branch": {"1": 25, "2": 16, "3": 9, "4": 3, "5": 6, "6": 4, "7 to 54": 37}, "modes_that_carry_the_most_heat": [{"branch": 1, "at": "q = (1/9, 0, 0)", "equivalent_wavevectors": 4, "frequency_cm-1": 28, "speed_km_per_s": 3.4, "lifetime_ps": 38, "percent_of_heat": 5.9}, {"branch": 5, "at": "q = (1/9, 0, 1/5)", "equivalent_wavevectors": 8, "frequency_cm-1": 72, "speed_km_per_s": 6.1, "lifetime_ps": 4.9, "percent_of_heat": 4.0}, {"branch": 1, "at": "q = (1/9, 0, 1/5)", "equivalent_wavevectors": 8, "frequency_cm-1": 37, "speed_km_per_s": 3.3, "lifetime_ps": 14, "percent_of_heat": 3.4}, {"branch": 1, "at": "q = (0, 0, 1/5)", "equivalent_wavevectors": 2, "frequency_cm-1": 25, "speed_km_per_s": 3.3, "lifetime_ps": 42, "percent_of_heat": 2.7}, {"branch": 2, "at": "q = (0, 0, 1/5)", "equivalent_wavevectors": 2, "frequency_cm-1": 25, "speed_km_per_s": 3.3, "lifetime_ps": 42, "percent_of_heat": 2.7}, {"branch": 2, "at": "q = (1/9, 0, 0)", "equivalent_wavevectors": 4, "frequency_cm-1": 41, "speed_km_per_s": 5.0, "lifetime_ps": 7.3, "percent_of_heat": 2.5}, {"branch": 3, "at": "q = (0, 0, 1/5)", "equivalent_wavevectors": 2, "frequency_cm-1": 56, "speed_km_per_s": 7.7, "lifetime_ps": 7.1, "percent_of_heat": 2.5}, {"branch": 2, "at": "q = (1/9, 0, 1/5)", "equivalent_wavevectors": 8, "frequency_cm-1": 46, "speed_km_per_s": 4.2, "lifetime_ps": 6.1, "percent_of_heat": 2.4}], "heat_capacity_weighted_anharmonic_linewidth_percent_of_frequency": 7.5, "cubic_forces_at_classical_thermal_displacements_percent_of_harmonic": 20, "four_phonon_percent_of_heat_carrying_phonons_scattering": 22, "tunnelling_percent_of_conductivity": 24}, "ground_state": {"method": "r²SCAN", "program": "dft", "energy_above_hull_meV_per_atom": 50, "magnetic_order": "none"}, "notes_on_the_results": {"notes": ["The conductivity would be 26% higher without four-phonon scattering, and 1% higher in the relaxation-time approximation.", "Our own correction for the longest sound waves, which phono3py's mesh samples poorly, gives 10% of the conductivity.", "Tunnelling isn't calculated again for the mean values without four-phonon scattering, with one isotope of each element and in grains, but is held at 0.84 W/(m K).", "By the fitted force constants, the lowest optical mode at Γ is 69 cm⁻¹, moving the atoms mostly perpendicular to c, with 97% of its kinetic energy on Hf; and the lowest mode of the waves that double the cell, at Z, is 51 cm⁻¹, moving the atoms mostly perpendicular to c, with 82% of its kinetic energy on Hf and 11% on Ti.", "At 600 K its phonons are strongly damped. Heat then also shifts their frequencies, which is left out, and can change the value by a third or more.", "A separate calculation of its harmonic spectrum, by frozen waves, found no imaginary mode at its own wavevectors."]}, "run_times": {"this_property": ["Drawing of randomly displaced supercells: 2 s on 4 vCPUs (AMD EPYC).", "r²SCAN single point, 34 runs: from 8 s (54 atoms, 2×2×2 k-mesh) to 58 s (90 atoms, 2×2×2 k-mesh) on 16 vCPUs, summing to 9.7 min.", "r²SCAN single point, 36 runs: from 14 s (54 atoms, 6 k-points) to 88 s (90 atoms, 2×2×2 k-mesh) on 4 vCPUs, summing to 28 min.", "r²SCAN DFPT permittivity and Born charges with their ground state (18 atoms, 75 k-points, further k-points of its own for the field's response): 22 s on 4 vCPUs (AMD EPYC 9R45).", "phono3py and FourPhonon, phonon Boltzmann transport with three-phonon scattering and randomly sampled four-phonon processes, after a fit of force constants to given forces (18 atoms, 405 three-phonon q-points): 2.8 min on 16 vCPUs (AMD EPYC).", "Together these used 5.3 vCPU-hours."]}}